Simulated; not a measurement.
{"formula": "AsO2", "space_group": "Pnma", "property": "large polarons", "method": {"name": "r²SCAN+rVV10, by Fröhlich's model and Feynman's solution of it, from the band masses, the Born charges and the vibrations at Γ, with the response to a field in r²SCAN", "program": "our DFT code", "known_error": "In our tests on six simple semiconductors and halides, the electrons' coupling lay within 20% of the value that follows from measurements in five (listed by Devreese, arXiv:cond-mat/0004497) and was half of it in CuCl (whose measured phonon we took from memory), and holes, edges of d or f bands and compounds of Pb, Bi or Po weren't tested."}, "notes": ["Spin–orbit coupling is left out. Where the edge is made of the p, d or f levels of As, it can change a mass severalfold, and the other values change with the mass.", "Masses are in electron masses, at the polar phonons' energy from each band edge, and α is the Fröhlich coupling. The model leaves out short-range forces, which can trap a carrier whatever its α.", "Here k is in the reciprocal vectors of the cell that is given.", "The remaining notes are on the crystal's structure and ground state.", "The gap in r²SCAN+rVV10 is typically 20 to 30% too narrow, by our tests."], "caution": "Some of these results are doubtful; see the notes after them.", "structure": {"cell": {"a": 8.458, "b": 5.242, "c": 7.251}, "sites": [["As", "4c", 0.0722, 0.25, 0.1731], ["As", "4c", 0.2665, 0.25, 0.8044], ["O", "4c", 0.2495, 0.25, 0.0555], ["O", "4c", 0.4069, 0.25, 0.4434], ["O", "8d", 0.0846, 0.5045, 0.321]], "relaxed_in": "r²SCAN+rVV10", "starting_structure": "a measured one from the Crystallography Open Database"}, "values": {"electron_frohlich_coupling": 2.87, "electron_polaron_binding_meV": 171, "electron_polaron_mass_m_e": 2.0, "hole_frohlich_coupling": 6.92, "hole_polaron_binding_meV": null, "hole_polaron_mass_m_e": null, "mean_longitudinal_polar_phonon_meV": 57}, "ground_state": {"method": "r²SCAN+rVV10", "program": "our DFT code", "energy_above_hull_meV_per_atom": 0, "magnetic_order": "none"}, "notes_on_the_results": {"notes": ["ε∞ is 3.51 and ε₀ is 9.57, and 1/ε∞ − 1/ε₀, as a mean over directions, is 0.174. The longitudinal polar modes that screen most lie between 17 and 116 meV. One mean stands for them only roughly.", "Electrons, at the zone-boundary point k = (0.5, 0, 0): the conductivity mass is 0.95, and α uses ⟨√m⟩² = 1.1, over 2 bands. Summed over the polar modes, α is 2.87, and with a mean phonon of 57 meV the length √(ħ/2mω) is 7.9 Å. The polaron is bound by 171 meV, and its mass is 2.0. With the band's anisotropy, the coupling is taken to add to the polaron's mass as α = 3.41 would in a round band. The bands' mixing, which is left out, would make the polaron heavier. By direction and band, the masses run from about 0.53 to 4.6 or more, so one mass stands for them only roughly.", "Holes, at a point near k = (0, 0.4, 0.25): the conductivity mass is 3.0, and α uses ⟨√m⟩² = 5.7. Summed over the polar modes, α is 6.92, and with a mean phonon of 57 meV the length √(ħ/2mω) is 3.4 Å. The polaron is bound by 458 meV, and its mass is 71. With the band's anisotropy, the coupling is taken to add to the polaron's mass as α = 7.63 would in a round band. By direction and band, the masses run from about 2.1 to 46 or more, so one mass stands for them only roughly. The polaron's binding and mass count as no value, since so strongly coupled a carrier may well trap itself and hop, which a large polaron's model doesn't describe.", "The remaining notes are on the crystal's structure and ground state.", "Only estimates put some other structures of this formula higher, so one may still be lower. They rest partly on a stored DFT result in ABINIT's r²SCAN, shifted by a fit to the scale of our DFT code's r²SCAN+rVV10, and partly on structures that a learned potential relaxed, and DFT didn't."]}, "run_times": {"this_property": ["Our DFT code, r²SCAN+rVV10 finite-difference Γ-point phonons with their ground state (24 atoms, 36 k-points): 98 s on 16 vCPUs (AMD EPYC).", "Our DFT code, r²SCAN DFPT permittivity and Born charges with their ground state (24 atoms, 36 k-points, further k-points of its own for the field's response): 20 s on 16 vCPUs (AMD EPYC).", "Our DFT code, r²SCAN+rVV10 single point with band energies, 2 runs (24 atoms, 36 k-points): 10 s (bands at 56 k-points) and 18 s (bands at 203 k-points) on 16 vCPUs (AMD EPYC).", "Together these used 39 vCPU-minutes."]}}